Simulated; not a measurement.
{"material": "amorphous P₀.₇Y₀.₃O₁.₆N₀.₄ on GaN", "family": "amorphous insulators on GaN and silicon carbide", "design": {"channel": "GaN", "host": "P", "guest": "Y", "share": 0.3, "nitrogen": 0.2}, "what": "one cell of amorphous P₀.₇Y₀.₃O₁.₆N₀.₄", "formula": "Y11N15O59P26", "method": "Quenched from the melt with the learned potential PET-MAD, which also gave the vibrations, and relaxed with its cell in r²SCAN (our DFT code). The gap with vibrations is from one snapshot, so its difference from the gap at rest is noisy. A gap is at Γ. It passes over one filled level for every 20 anions, and up to as many empty ones that are spread over fewer than ten atoms. The optical permittivity is from r²SCAN in VASP.", "check_against_measurements": {"summary": "Barriers for holes were compared with 18 photoemission values from three groups, mostly of simple oxides on GaN. A change of insulator within one group's values was 0.63 eV off, against 1.03 eV for predicting no change, but among the metal oxides alone it was hardly better than predicting no change. Barriers for electrons failed the same check (1.6 eV off, no better than no change), and oxynitrides, the interface's own dipole and the other properties are unchecked.", "properties": {"barrier for holes": {"bar": "missed, with an error in a change of 0.63 eV, where 0.5 was allowed and predicting no change gives 1.03", "least_change_taken_as_resolved": "0.65 eV"}}, "failed": {"barrier for electrons": "an error in a change of 1.63 eV, against a bar of 0.50 and 1.60 for predicting no change"}}, "known_limit": "Against 12 measured cases on GaN and SiC, ten of this method's conduction edges were within about 0.8 eV, as often high as low. MgO's was about 3 eV too low, and that of an oxide of Al and Ti 1.5 eV too high. So a change in the barrier for electrons between insulators was no better than predicting none.", "caveats": ["By our own rule, a cell is partly crystallised if its cations' strongest Bragg peak is over half a perfect crystal's. Glassy ones have 0.15 to 0.4 of it, and some lie between.", "The hybrid's gaps of these glasses can miss those of real films by about 2 eV either way. Silica's is 9.9 eV against a measured 8.9 (Afanas'ev and Stesmans, 2000), and MgO's barriers on GaN are 2.3 eV for holes and 0.1 for electrons, against a measured 1.2 and 2.8 (Supardan and colleagues, 2019)."], "quench_ps": 13.8, "partly_crystallised": false, "density_g_cm3": 2.813, "optical_permittivity_zz": 2.549, "gap_ev": {"r2scan": 4.223, "hse06": 5.238, "dielectric_dependent_pbe0": 7.36, "dielectric_dependent_pbe0_with_vibrations": 6.667}, "cations": {"P": {"anions_around": 3.846, "median_bond_angstrom": 1.558}, "Y": {"anions_around": 6.818, "median_bond_angstrom": 2.356}}, "largest_force_left_ev_angstrom": 0.025, "structure_from_learned_potential": {"lattice_angstrom": [[12.026, 0.0, 0.0], [0.0, 12.026, 0.0], [0.0, 0.0, 12.026]], "sites_fractional": [["P", 0.2987, 0.4434, 0.2473], ["N", 0.3937, 0.3571, 0.2137], ["N", 0.1003, 0.3396, 0.97], ["Y", 0.6196, 0.0001, 0.1219], ["Y", 0.9416, 0.7783, 0.5732], ["Y", 0.8747, 0.2922, 0.4497], ["Y", 0.3325, 0.0085, 0.9143], ["N", 0.1086, 0.2362, 0.165], ["O", 0.8221, 0.4512, 0.5461], ["O", 0.6827, 0.3158, 0.4345], ["O", 0.1996, 0.1457, 0.0067], ["N", 0.9071, 0.9659, 0.2719], ["P", 0.7139, 0.7892, 0.7672], ["O", 0.4253, 0.1539, 0.0395], ["P", 0.1062, 0.9077, 0.7894], ["O", 0.522, 0.5055, 0.8724], ["O", 0.4307, 0.2131, 0.6003], ["O", 0.9079, 0.2209, 0.6095], ["O", 0.0785, 0.1768, 0.8023], ["O", 0.8901, 0.5386, 0.3725], ["Y", 0.7896, 0.5023, 0.7252], ["O", 0.0784, 0.6515, 0.5602], ["O", 0.4891, 0.8753, 0.1622], ["O", 0.5143, 0.5039, 0.1068], ["N", 0.5029, 0.4417, 0.4642], ["O", 0.9349, 0.4784, 0.9758], ["P", 0.8335, 0.0777, 0.2752], ["O", 0.8717, 0.7138, 0.1377], ["P", 0.5098, 0.1153, 0.5724], ["O", 0.3119, 0.482, 0.8521], ["Y", 0.9833, 0.6326, 0.2464], ["N", 0.9818, 0.1456, 0.9923], ["O", 0.5667, 0.7593, 0.9631], ["O", 0.6877, 0.5273, 0.4053], ["P", 0.4195, 0.0635, 0.3531], ["P", 0.3705, 0.2451, 0.7202], ["O", 0.1244, 0.5521, 0.9843], ["P", 0.8547, 0.2394, 0.7225], ["P", 0.8068, 0.5491, 0.4653], ["O", 0.3029, 0.9725, 0.1462], ["N", 0.6204, 0.8741, 0.7916], ["O", 0.3052, 0.6841, 0.0539], ["N", 0.3914, 0.8392, 0.8613], ["P", 0.3767, 0.891, 0.2108], ["O", 0.7081, 0.0515, 0.2621], ["O", 0.7696, 0.7986, 0.2998], ["P", 0.8757, 0.8689, 0.3526], ["P", 0.4246, 0.4328, 0.8585], ["O", 0.9401, 0.6045, 0.7031], ["O", 0.0523, 0.4467, 0.6161], ["O", 0.4157, 0.3415, 0.9577], ["P", 0.0561, 0.5691, 0.6529], ["P", 0.08, 0.3482, 0.2368], ["O", 0.1449, 0.6864, 0.1921], ["P", 0.9888, 0.1088, 0.8575], ["O", 0.4786, 0.1019, 0.2491], ["N", 0.2015, 0.3758, 0.2944], ["P", 0.5071, 0.5045, 0.5793], ["N", 0.8711, 0.127, 0.7992], ["O", 0.1277, 0.8055, 0.8612], ["O", 0.5953, 0.4033, 0.2727], ["O", 0.4056, 0.5531, 0.6246], ["Y", 0.1051, 0.3596, 0.7681], ["P", 0.6179, 0.4161, 0.4025], ["O", 0.5863, 0.0797, 0.659], ["O", 0.7982, 0.656, 0.5284], ["O", 0.2075, 0.9825, 0.7865], ["O", 0.7618, 0.0905, 0.0056], ["O", 0.5615, 0.2992, 0.1013], ["P", 0.0565, 0.4556, 0.0252], ["P", 0.5141, 0.4008, 0.1729], ["N", 0.8211, 0.2929, 0.0027], ["O", 0.7478, 0.4675, 0.9003], ["O", 0.3207, 0.7777, 0.2394], ["O", 0.6672, 0.6817, 0.1624], ["O", 0.8468, 0.1344, 0.3883], ["P", 0.0965, 0.2186, 0.0324], ["O", 0.5818, 0.2181, 0.9122], ["P", 0.8141, 0.4209, 0.0017], ["P", 0.498, 0.2469, 0.997], ["O", 0.0032, 0.3291, 0.3325], ["P", 0.5177, 0.8512, 0.8916], ["N", 0.3197, 0.5675, 0.2345], ["P", 0.7597, 0.7656, 0.1711], ["O", 0.1408, 0.5681, 0.7503], ["O", 0.842, 0.8944, 0.4719], ["N", 0.8671, 0.1684, 0.1816], ["O", 0.813, 0.8308, 0.7076], ["Y", 0.292, 0.1702, 0.1825], ["O", 0.6152, 0.5097, 0.6398], ["O", 0.7127, 0.6699, 0.8039], ["Y", 0.2405, 0.6657, 0.8812], ["O", 0.9083, 0.3477, 0.7703], ["O", 0.3895, 0.9348, 0.337], ["O", 0.7281, 0.2511, 0.7233], ["N", 0.4999, 0.0591, 0.4613], ["O", 0.0537, 0.8822, 0.6789], ["O", 0.0145, 0.9802, 0.8608], ["N", 0.0412, 0.4515, 0.1588], ["P", 0.8497, 0.1758, 0.0543], ["O", 0.2585, 0.2855, 0.691], ["O", 0.9668, 0.7765, 0.3654], ["P", 0.267, 0.675, 0.1724], ["O", 0.7637, 0.4818, 0.0991], ["O", 0.447, 0.3476, 0.7553], ["O", 0.3117, 0.1265, 0.3646], ["Y", 0.685, 0.0896, 0.8306], ["O", 0.7368, 0.869, 0.1024], ["O", 0.5355, 0.9755, 0.9427], ["Y", 0.637, 0.5964, 0.0031], ["O", 0.3872, 0.1486, 0.7953]]}, "structure_after_r2scan": {"lattice_angstrom": [[12.274, -0.305, -0.118], [-0.305, 11.602, 0.02], [-0.118, 0.02, 12.186]], "sites_fractional": [["P", 0.3124, 0.4449, 0.2254], ["N", 0.4099, 0.3629, 0.2052], ["N", 0.1055, 0.3221, 0.9718], ["Y", 0.6239, 0.0111, 0.1424], ["Y", 0.9332, 0.7836, 0.5803], ["Y", 0.9035, 0.3113, 0.4614], ["Y", 0.3201, 0.0045, 0.9327], ["N", 0.0985, 0.219, 0.1676], ["O", 0.8089, 0.4547, 0.5542], ["O", 0.7188, 0.305, 0.4118], ["O", 0.1815, 0.1206, 0.0145], ["N", 0.9265, 0.9784, 0.2643], ["P", 0.6989, 0.7952, 0.7635], ["O", 0.4064, 0.1627, 0.0384], ["P", 0.0892, 0.9019, 0.8014], ["O", 0.5595, 0.4871, 0.8634], ["O", 0.395, 0.2038, 0.6103], ["O", 0.8856, 0.213, 0.6156], ["O", 0.0549, 0.1643, 0.8025], ["O", 0.89, 0.5228, 0.3811], ["Y", 0.7675, 0.4833, 0.7345], ["O", 0.0632, 0.6551, 0.5761], ["O", 0.4872, 0.8745, 0.173], ["O", 0.5422, 0.5081, 0.104], ["N", 0.5263, 0.39, 0.453], ["O", 0.9681, 0.4844, 0.9663], ["P", 0.8529, 0.0889, 0.2783], ["O", 0.8797, 0.7393, 0.1276], ["P", 0.4861, 0.1191, 0.5865], ["O", 0.355, 0.5234, 0.8431], ["Y", 0.9631, 0.6151, 0.2287], ["N", 0.9657, 0.136, 0.994], ["O", 0.5531, 0.7527, 0.9643], ["O", 0.6887, 0.522, 0.4001], ["P", 0.4306, 0.0757, 0.3556], ["P", 0.349, 0.2468, 0.7289], ["O", 0.1636, 0.5345, 0.9865], ["P", 0.8401, 0.232, 0.7277], ["P", 0.8038, 0.5478, 0.4649], ["O", 0.3111, 0.9776, 0.1503], ["N", 0.6109, 0.8782, 0.7993], ["O", 0.2756, 0.7264, 0.053], ["N", 0.3849, 0.8391, 0.8634], ["P", 0.378, 0.8941, 0.2181], ["O", 0.7291, 0.0519, 0.2755], ["O", 0.7825, 0.8092, 0.2938], ["P", 0.8985, 0.8725, 0.3411], ["P", 0.4445, 0.4431, 0.8512], ["O", 0.9222, 0.5917, 0.707], ["O", 0.0312, 0.4373, 0.6125], ["O", 0.4159, 0.3561, 0.9532], ["P", 0.0355, 0.5618, 0.6597], ["P", 0.0894, 0.3411, 0.2321], ["O", 0.1355, 0.6721, 0.2], ["P", 0.9663, 0.096, 0.8617], ["O", 0.5001, 0.1102, 0.2593], ["N", 0.2212, 0.3589, 0.264], ["P", 0.5098, 0.4716, 0.554], ["N", 0.8495, 0.1152, 0.8054], ["O", 0.1066, 0.7892, 0.8611], ["O", 0.6142, 0.3876, 0.261], ["O", 0.4021, 0.5142, 0.5724], ["Y", 0.0861, 0.351, 0.771], ["P", 0.639, 0.3934, 0.3899], ["O", 0.5527, 0.089, 0.6816], ["O", 0.7986, 0.6659, 0.5102], ["O", 0.1902, 0.9811, 0.812], ["O", 0.7465, 0.1046, 0.0146], ["O", 0.5627, 0.2965, 0.0898], ["P", 0.0791, 0.4455, 0.0234], ["P", 0.5296, 0.3997, 0.1668], ["N", 0.83, 0.3074, 0.0032], ["O", 0.776, 0.4962, 0.9194], ["O", 0.3095, 0.7811, 0.2472], ["O", 0.6845, 0.6801, 0.1615], ["O", 0.8829, 0.1501, 0.386], ["P", 0.0875, 0.1992, 0.037], ["O", 0.56, 0.217, 0.9042], ["P", 0.8476, 0.44, 0.0095], ["P", 0.486, 0.2513, 0.9906], ["O", 0.0305, 0.3412, 0.3378], ["P", 0.5086, 0.8517, 0.898], ["N", 0.3218, 0.5723, 0.1981], ["P", 0.7703, 0.7786, 0.1672], ["O", 0.1201, 0.5534, 0.757], ["O", 0.8755, 0.9011, 0.4603], ["N", 0.8686, 0.1843, 0.1815], ["O", 0.7878, 0.8384, 0.6919], ["Y", 0.2839, 0.1776, 0.1849], ["O", 0.6043, 0.4986, 0.63], ["O", 0.7017, 0.6728, 0.8032], ["Y", 0.2418, 0.6722, 0.8794], ["O", 0.8995, 0.3432, 0.7762], ["O", 0.3937, 0.9418, 0.3411], ["O", 0.7182, 0.2565, 0.7323], ["N", 0.4973, 0.0751, 0.4719], ["O", 0.0443, 0.8885, 0.6863], ["O", 0.9921, 0.9642, 0.8677], ["N", 0.0526, 0.4429, 0.152], ["P", 0.8455, 0.1857, 0.057], ["O", 0.242, 0.2941, 0.7037], ["O", 0.9746, 0.7711, 0.3421], ["P", 0.2518, 0.684, 0.1674], ["O", 0.8296, 0.5029, 0.1156], ["O", 0.4374, 0.3502, 0.7523], ["O", 0.3267, 0.1396, 0.3573], ["Y", 0.6653, 0.0858, 0.8426], ["O", 0.7324, 0.88, 0.1001], ["O", 0.5324, 0.9757, 0.9547], ["Y", 0.6533, 0.6112, 0.9988], ["O", 0.3598, 0.1521, 0.8093]]}, "run_times": ["r²SCAN and HSE06 on the channel's crystal in our DFT code (4 atoms): 11 s on 16 vCPUs (Intel Xeon).", "melt, quench and vibrations of the glass with PET-MAD, 6 runs (111 atoms): 2,135 to 3,174 s each on 4 vCPUs (AMD EPYC).", "r²SCAN relaxation of the glass in our DFT code, 4 runs (111 atoms): 310 to 670 s each on 16 vCPUs (AMD EPYC, Intel Xeon).", "levels of the glass in our DFT code, once with HSE06 and twice with dielectric-dependent PBE0, 4 runs (111 atoms): 219 to 534 s each on 16 vCPUs (AMD EPYC, Intel Xeon).", "r²SCAN relaxation of the glass in our DFT code, with no result, 2 runs: 648 to 773 s each on 16 vCPUs (AMD EPYC).", "melt and quench of the insulator on the channel with PET-MAD, 10 runs (296 atoms): 713 to 2,652 s each on 16 vCPUs (AMD EPYC, Intel Xeon).", "r²SCAN relaxation of the stack in our DFT code, 10 runs (386 atoms): 620 to 1,582 s each on 16 vCPUs (AMD EPYC, Intel Xeon)."]}